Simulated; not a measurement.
{"formula": "InGa8", "space_group": "I4/mmm", "property": "Bader charges", "method": {"name": "r²SCAN, with Bader's analysis of the density", "program": "our DFT code", "known_error": "In our tests on over 100 crystals, our DFT code's and VASP's mean charges of an element differed by 0.01 e in the median, and by about 0.3 e at most, in perchlorates, where our DFT code's match a calculation with all the electrons."}, "notes": ["A Bader charge is not an oxidation state: in a salt it's usually smaller, and in an alloy it also counts how the atoms share the space.", "Our own script averages the atoms' charges, and gives any maximum of the density on a bond between two like atoms of a non-metal or metalloid to those atoms.", "Electrons between the atoms, as in an electride, count as an atom's unless the density has a maximum there."], "structure": {"cell": {"a": 8.643, "c": 4.538}, "sites": [["In", "2a", 0, 0, 0], ["Ga", "8h", 0.3279, 0.3279, 0], ["Ga", "8i", 0.341, 0, 0]], "relaxed_in": "r²SCAN", "starting_structure": "a calculated one from the Alexandria database"}, "values": {"mean_charges_e": {"In": 0.21, "Ga": -0.03}, "mean_basin_volumes_Å3": {"In": 21.1, "Ga": 18.5}}, "ground_state": {"method": "r²SCAN", "program": "our DFT code", "energy_above_hull_meV_per_atom": 137, "magnetic_order": "none"}, "run_times": {"this_property": ["Our DFT code, r²SCAN single point with Bader charges (9 atoms, 648 k-points): 24 s on 4 vCPUs (AMD EPYC)."]}}